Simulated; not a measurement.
{"formula": "Ba2MnScTe5", "space_group": "Cmc2_1", "property": "electric field gradients and quadrupole couplings", "method": {"name": "r²SCAN+rVV10", "program": "dft", "known_error": "In our tests on 74 crystals, none a known magnet or with a U, 83 quadrupole couplings lay typically 10% from the measured ones, but small ones can be far off, and in four salts with nearly degenerate d orbitals Fe's Mössbauer splittings were mostly 1.6 to 3 times too large."}, "notes": ["The gradients are for atoms at rest. Vzz is the tensor's principal value of largest size. A coupling is the size of eQVzz/h, for the isotope's tabulated quadrupole moment Q (Stone, IAEA, INDC(NDS)-0833, 2021). A site's number counts its element's sites in the structure's order.", "Spin–orbit coupling is left out, which can move the gradients at and beside Te. In our tests it moved some heavy elements' by next to nothing, and Bi's in Bi₂Se₃ by over half.", "The gradients are those of the magnetic state, whose order, uneven filling of the orbitals or slight distortion can give a site a gradient or an asymmetry that the structure's symmetry forbids. Where it makes a site's atoms differ, the largest is given. An NQR line leaves out the hyperfine field of that order, which would split it.", "The remaining notes are on the crystal's structure and ground state.", "r²SCAN+rVV10 can give a metal moments that are too large, or that the real one lacks, and can choose the wrong order."], "caution": "Some of these results are doubtful; see the notes after them.", "values": {"sites": {"Ba1": {"Vzz_1e21_V_per_m2": 4.46, "asymmetry": 0.62, "isotope": "137Ba", "quadrupole_coupling_size_MHz": 25.4, "highest_NQR_line_MHz": 13.5}, "Ba2": {"Vzz_1e21_V_per_m2": 4.31, "asymmetry": 0.79, "isotope": "137Ba", "quadrupole_coupling_size_MHz": 24.6, "highest_NQR_line_MHz": 13.5}, "Mn": {"Vzz_1e21_V_per_m2": -0.91, "asymmetry": 0.84, "isotope": "55Mn", "quadrupole_coupling_size_MHz": 7.24, "highest_NQR_line_MHz": 1.97}, "Sc": {"Vzz_1e21_V_per_m2": -1.11, "asymmetry": 0.91, "Vzz_axis": "towards a neighbouring Te", "isotope": "45Sc", "quadrupole_coupling_size_MHz": 5.91, "highest_NQR_line_MHz": 1.15}, "Te1": {"Vzz_1e21_V_per_m2": -6.46, "asymmetry": 0.3}, "Te2": {"Vzz_1e21_V_per_m2": -6.43, "asymmetry": 0.44}, "Te3": {"Vzz_1e21_V_per_m2": -6.69, "asymmetry": 0.98}, "Te4": {"Vzz_1e21_V_per_m2": 6.56, "asymmetry": 0.34}, "Te5": {"Vzz_1e21_V_per_m2": 17.4, "asymmetry": 0.41}}}, "structure": {"cell": {"a": 4.462, "b": 19.718, "c": 13.869}, "sites": [["Ba", "4a", 0, 0.1247, 0], ["Ba", "4a", 0, 0.1256, 0.3668], ["Mn", "4a", 0, 0.4377, 0.1038], ["Sc", "4a", 0, 0.2, 0.6982], ["Te", "4a", 0, 0.0439, 0.7067], ["Te", "4a", 0, 0.3065, 0.0505], ["Te", "4a", 0, 0.3016, 0.3355], ["Te", "4a", 0, 0.3442, 0.6837], ["Te", "4a", 0, 0.4993, 0.9369]], "relaxed_in": "r²SCAN+rVV10", "starting_structure": "a calculated one from the Alexandria database"}, "ground_state": {"method": "r²SCAN+rVV10", "program": "dft", "energy_above_hull_meV_per_atom": 48, "magnetic_order": "ferromagnetic"}, "notes_on_the_results": {"notes": ["At Ba1, Ba2, Mn, Te1, Te2, Te3, Te4 and Te5, a coarser mesh of k-points may change the gradient by up to a quarter, or by 0.04 × 10²¹ V/m² where it is small.", "Where the asymmetry is near 1, Vzz's sign and axis say little."]}, "run_times": {"this_property": ["r²SCAN+rVV10 single point with electric field gradients, 2 runs (18 atoms, spin-polarised): 3.0 min (160 k-points) and 4.9 min (432 k-points) on 16 vCPUs (AMD EPYC)."]}}